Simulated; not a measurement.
{"reaction": "RhCp(vtms)(CO) → RhCp(vtms) + CO", "what": "Loss of CO from carbonyl(cyclopentadienyl)(vinyltrimethylsilane)rhodium as a neutral molecule, in the gas", "ligands": {"Cp": "cyclopentadienyl", "vtms": "vinyltrimethylsilane", "CO": "carbonyl"}, "about": "Each species is calculated as one uncharged molecule in vacuum, in its lowest form found, whatever its form in a real solid, liquid or vapour. Molecules are chosen to fill series, and some have never been made.", "series": ["Loss of CO from MCp(vtms)(CO) as a neutral molecule, in the gas", "Loss of CO from RhCp(CO)Z (Z neutral) as a neutral molecule, in the gas"], "method": {"program": "The DFT code, in Gaussian basis sets, with all electrons and scalar relativity (X2C).", "structures": "Shapes, conformers and spins were searched with the learned potential OrbMol-v2. The lowest few of each spin were then relaxed in PBE0-D3(BJ), which also gave the harmonic vibrations. That used x2c-TZVPPall on C and H, and the energies' basis on other atoms.", "energies": "Single points on those structures, each with a search for lower electronic states, in x2c-TZVPPall (quadruple zeta from K on) with added diffuse functions, and with no counterpoise correction. Open shells are unrestricted, and so is a singlet where that lowers it. Each species has the spin that is lowest in ωB97M-V, which is the main method. ωB97M(2) is a double hybrid. Its second-order term can fail badly for a partly filled d shell, above all in the first row.", "CCSD(T)": "On restricted Hartree–Fock orbitals, in x2c-TZVPPall, plus MP2's change on going to x2c-QZVPPall with added diffuse functions. Hf to Hg instead have cc-pwCVTZ-PP and cc-pwCVQZ-PP, with core potentials. The valence is correlated, with any shells just under it, and the rest is frozen. It isn't extrapolated to a complete basis.", "thermal_terms": "An ideal gas at 1 bar, of rigid rotors with PBE0-D3(BJ)'s unscaled harmonic vibrations. The entropy of modes under about 100 cm⁻¹ is damped by Grimme's formula. Only one conformer counts, so entropies and free energies of floppy molecules are rough. All the methods share these terms, and the spin–orbit shift.", "charges_and_bond_orders": "Intrinsic charges and spin populations come from the DFT code's own form of intrinsic atomic orbitals, and bond orders are Wiberg–Mayer indices in similar orbitals.", "spin_orbit_coupling": "Its shift is that of self-consistent two-component PBE0, in a triple-zeta basis with spin–orbit core potentials on heavy atoms. A light degenerate radical has its first-order lowering instead, and a free F, Cl or Br atom has its hydride's shift plus that lowering (an atom's from the DFT code's built-in PBE atom)."}, "check_against_measurements": "This reaction counts as unchecked, as the check had too few cases like it. On 25 measured binding enthalpies of neutral ligands (mostly CO on transition metals, and amines and ethers on group 13), ωB97M-V is off by a mean of 13 kJ/mol (12%), and misses the marks that were set beforehand.", "check_of_the_search": "Of 139 random reactions that were searched again, with 2.5 times the effort and other random starts, 0 of 263 species and 2 of 32 saddles came out over 4 kJ/mol lower. The largest fall in a barrier was 41 kJ/mol (13%). The reaction enthalpies moved by a mean of 0.1 kJ/mol (0.04%). That leaves out 1 whose repeat hadn't ended.", "products_less_reactants": {"enthalpy_at_298_K_kJ_per_mol": {"ωB97M-V": 151.7, "PBE0-D3(BJ)": 180.8, "r²SCAN-D4": 197.2, "ωB97M(2)": 167.0, "CCSD(T)": 161.9}, "agreement": "The 5 values agree on its sign. They span 46 kJ/mol, or 30% of ωB97M-V's.", "its_parts_kJ_per_mol": {"ωB97M-V electronic energy": 162.9, "spin–orbit shift": -0.3, "PBE0-D3(BJ) zero-point energy": -12.8, "heating to 298 K": 1.9}, "PBE0-D3(BJ)_entropy_at_298_K_J_per_mol_K": 147, "ωB97M-V_Gibbs_energy_at_1_bar_kJ_per_mol": {"298 K": 108, "500 K": 77, "700 K": 46}, "D3(BJ)_dispersion's_part_of_PBE0's_value_kJ_per_mol": 8.9}, "the_broken_bond_in_PBE0-D3(BJ)": {"ligand": "CO", "distances_Å": {"Rh–C": 1.821}, "bond_order": 1.09, "relaxed_force_constant_N_per_m": 347, "ligand's_intrinsic_charge_e": -0.09, "ligand's_Bader_charge_e": -0.16, "electronic_energy_to_part_the_unrelaxed_fragments_kJ_per_mol": 255, "their_relaxation_afterwards_kJ_per_mol": {"the rest": -61, "the ligand": -3}}, "ceilings_on_the_rate": {"method": "A rough ceiling, as no path was searched: the equilibrium constant, times the rate at which the two products would rejoin if every collision of hard spheres 5 Å across did so, and at most kT/h. A barrier to rejoining, a change of spin or the need to line up makes the real rate lower, perhaps by powers of ten. It's the forward rate alone, in the high-pressure limit, so a small molecule at a reactor's pressure can be far slower, and a surface far faster. The rates aren't checked against measurements, and an error of 10 kJ/mol changes one 8-fold at 300 °C. The methods share their entropies, whose error can be tenfold too, and isn't in the spread.", "200 °C": {"log10_of_the_rate_per_s": {"ωB97M-V": 0.9, "PBE0-D3(BJ)": -2.3, "r²SCAN-D4": -4.1, "ωB97M(2)": -0.8, "CCSD(T)": -0.2}, "spread_across_methods_in_powers_of_ten": 5.0, "in_ωB97M-V": {"set_by": "the products' parting", "ΔH_kJ_per_mol": 151, "log10_of_the_prefactor_of_exp(−ΔH/RT)_per_s": 17.6}}, "300 °C": {"log10_of_the_rate_per_s": {"ωB97M-V": 3.9, "PBE0-D3(BJ)": 1.2, "r²SCAN-D4": -0.3, "ωB97M(2)": 2.5, "CCSD(T)": 2.9}, "spread_across_methods_in_powers_of_ten": 4.1, "in_ωB97M-V": {"set_by": "the products' parting", "ΔH_kJ_per_mol": 150, "log10_of_the_prefactor_of_exp(−ΔH/RT)_per_s": 17.5}}, "400 °C": {"log10_of_the_rate_per_s": {"ωB97M-V": 5.9, "PBE0-D3(BJ)": 3.7, "r²SCAN-D4": 2.4, "ωB97M(2)": 4.7, "CCSD(T)": 5.1}, "spread_across_methods_in_powers_of_ten": 3.5, "in_ωB97M-V": {"set_by": "the products' parting", "ΔH_kJ_per_mol": 149, "log10_of_the_prefactor_of_exp(−ΔH/RT)_per_s": 17.5}}}, "species": [{"species": "RhCp(vtms)(CO)", "name": "carbonyl(cyclopentadienyl)(vinyltrimethylsilane)rhodium", "formula": "C11H17ORhSi", "spin": "singlet", "spins_tried": ["singlet", "triplet"], "starts_relaxed": {"by the learned potential": 38, "by DFT, until clearly higher": 4}, "in_PBE0-D3(BJ)": {"bonds_to_the_centre": [{"ligand": "Cp", "count": 1, "binds": "by 5 of its 5 possible donor atoms", "distances_Å": {"Rh–C": [2.208, 2.254, 2.26, 2.279, 2.31]}, "sum_of_those_bonds'_orders": 1.01, "ligand's_intrinsic_charge_e": -0.38}, {"ligand": "vtms", "count": 1, "binds": "by 2 of its 2 possible donor atoms", "distances_Å": {"Rh–C": [2.115, 2.151]}, "sum_of_those_bonds'_orders": 1.02, "ligand's_intrinsic_charge_e": -0.19}, {"ligand": "CO", "count": 1, "distances_Å": {"Rh–C": 1.821}, "bond_order": 1.09, "relaxed_force_constant_N_per_m": 347, "ligand's_intrinsic_charge_e": -0.09}], "angles_degrees": {"C–Rh–Cp": [134], "C–Rh–vtms": [89], "Cp–Rh–vtms": [137]}, "centre's_charge_e": {"intrinsic": 0.66, "Bader": 0.49}, "dipole_moment_D": 1.8, "highest_filled_level_eV": -5.88, "orbital_gap_eV": 5.12, "zero_point_energy_kJ_per_mol": 653.3, "entropy_at_298_K_J_per_mol_K": 555, "strongest_harmonic_infrared_bands_[cm⁻¹,km/mol]": [[808, 72], [867, 202], [1269, 79], [2088, 890], [3126, 58]], "atoms_Å": "Rh 0.000 0.000 0.000; C 1.307 -0.811 1.681; C -0.049 -0.632 2.115; C -0.875 -1.538 1.406; C -0.046 -2.205 0.468; C 1.303 -1.785 0.672; H 2.169 -0.289 2.065; H -0.373 0.039 2.896; H -1.937 -1.668 1.530; H -0.370 -2.949 -0.242; H 2.164 -2.142 0.131; C -0.988 -0.034 -1.869; C 0.365 0.314 -2.096; Si 1.647 -0.748 -2.940; C 1.646 -0.258 -4.754; C 1.244 -2.579 -2.848; C 3.345 -0.390 -2.235; H -1.774 0.708 -1.955; H -1.324 -1.050 -2.055; H 0.544 1.373 -2.280; H 0.678 -0.468 -5.215; H 1.847 0.809 -4.874; H 2.410 -0.806 -5.311; H 1.882 -3.121 -3.550; H 0.207 -2.768 -3.137; H 1.404 -3.007 -1.859; H 3.589 0.667 -2.365; H 3.394 -0.607 -1.168; H 4.115 -0.974 -2.743; C -0.224 1.803 0.117; O -0.374 2.937 0.169"}}, {"species": "RhCp(vtms)", "name": "(cyclopentadienyl)(vinyltrimethylsilane)rhodium", "formula": "C10H17RhSi", "spin": "singlet", "spins_tried": ["singlet", "triplet"], "starts_relaxed": {"by the learned potential": 98, "by DFT, until clearly higher": 5}, "in_PBE0-D3(BJ)": {"bonds_to_the_centre": [{"ligand": "Cp", "count": 1, "binds": "by 5 of its 5 possible donor atoms", "distances_Å": {"Rh–C": [2.104, 2.224, 2.231, 2.257, 2.263]}, "sum_of_those_bonds'_orders": 1.35, "ligand's_intrinsic_charge_e": -0.33}, {"ligand": "vtms", "count": 1, "binds": "by 2 of its 2 possible donor atoms", "distances_Å": {"Rh–C": [2.091, 2.102]}, "sum_of_those_bonds'_orders": 1.1, "ligand's_intrinsic_charge_e": -0.28}], "angles_degrees": {"Cp–Rh–vtms": [140]}, "centre's_charge_e": {"intrinsic": 0.61, "Bader": 0.42}, "dipole_moment_D": 0.92, "highest_filled_level_eV": -5.08, "orbital_gap_eV": 4.09, "zero_point_energy_kJ_per_mol": 627.2, "entropy_at_298_K_J_per_mol_K": 504, "strongest_harmonic_infrared_bands_[cm⁻¹,km/mol]": [[799, 96], [850, 70], [893, 169], [1266, 74], [1320, 60]], "atoms_Å": "Rh 0.000 0.000 0.000; C 1.627 -0.676 1.358; C 1.502 -1.646 0.357; C 0.178 -2.215 0.429; C -0.515 -1.593 1.473; C 0.344 -0.564 1.998; H 2.501 -0.084 1.576; H 2.269 -1.941 -0.343; H -0.201 -2.998 -0.209; H -1.523 -1.803 1.793; H 0.111 0.084 2.829; C -0.117 2.086 0.088; C -1.431 1.539 0.067; Si -2.116 0.957 -1.534; C -2.862 2.273 -2.650; C -0.547 0.307 -2.395; C -3.388 -0.399 -1.314; H 0.268 2.517 1.007; H 0.308 2.538 -0.806; H -2.009 1.538 0.987; H -2.173 3.110 -2.782; H -3.787 2.666 -2.221; H -3.097 1.868 -3.638; H -0.141 1.099 -3.030; H 0.393 0.011 -1.827; H -0.779 -0.558 -3.016; H -3.737 -0.766 -2.282; H -4.259 -0.019 -0.775; H -2.978 -1.238 -0.752"}}, {"species": "CO", "name": "carbon monoxide", "formula": "CO", "smiles": "[C-]#[O+]", "spin": "singlet"}], "run_times": ["search over shapes, conformers and spins, with the learned potential OrbMol-v2, 3 runs (2 to 31 atoms): 11 to 538 s each on 4 vCPUs (AMD EPYC, Intel Xeon).", "PBE0-D3(BJ) relaxations and vibrations, in the DFT code, 2 runs (29 to 31 atoms): 658 to 767 s each on 16 vCPUs (AMD EPYC).", "single points in four functionals, with PBE0's charges and bond orders, in the DFT code, 2 runs (29 to 31 atoms): 263 to 616 s each on 16 vCPUs (AMD EPYC).", "PBE0-D3(BJ) relaxations and vibrations, in the DFT code (2 atoms): 6 s on 4 vCPUs (AMD EPYC).", "single points in four functionals, with PBE0's charges and bond orders, in the DFT code (2 atoms): 9 s on 4 vCPUs (AMD EPYC).", "PBE0 single points without and with spin–orbit coupling, in the DFT code (31 atoms): 26 s on 16 vCPUs (AMD EPYC).", "CCSD(T) in a triple-zeta basis, and MP2 in a quadruple-zeta one, in the DFT code (31 atoms): 110 s on one H100.", "PBE0 single points without and with spin–orbit coupling, in the DFT code (29 atoms): 55 s on 8 vCPUs (AMD EPYC).", "CCSD(T) in a triple-zeta basis, and MP2 in a quadruple-zeta one, in the DFT code (29 atoms): 73 s on one H200.", "PBE0 single points without and with spin–orbit coupling, in the DFT code (2 atoms): 3 s on 4 vCPUs (AMD EPYC).", "CCSD(T) in a triple-zeta basis, and MP2 in a quadruple-zeta one, in the DFT code (2 atoms): 3 s on 4 vCPUs (AMD EPYC).", "PBE0-D3(BJ) single points of the two unrelaxed fragments, in the DFT code (29 atoms): 115 s on 8 vCPUs (AMD EPYC)."]}